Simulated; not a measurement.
{"formula": "Y2Fe12P7", "space_group": "P-6", "property": "orbital make-up of the electronic states", "method": {"name": "r²SCAN, with Löwdin's projections of the states", "program": "our DFT code", "known_error": "In our tests on 61 crystals, our DFT code and VASP agreed within 0.05 eV on a centre and 1 point on a share nine times in ten, but another choice of orbitals often changes a share by 10 to 60% of itself, and typically moves a centre by 0.1 eV, or by 0.3 for an early metal's d and 0.7 for a metal's p."}, "notes": ["Our DFT code projects the states on free atoms' orbitals, made orthogonal by Löwdin's method, and our own script averages over energy, so counts and shares are approximate.", "A shell's centre is the mean energy of the middle 80% of its filled states, over all its element's atoms, and its marks are the means around their 10% and 90% points. Its count includes its share of the bonds, so a formally empty shell has one too.", "Energies are from the Fermi level, and states are counted down to −12 eV, or −17 for Y 4d and P 3p. A shell may have gaps between its marks, so its centre is a mean and needn't be a level. Weight in a distant band can pull a mark far out, and the centre too.", "Densities of states are of both spins, and are converged to about 5%, except beside narrow peaks and in dips. Those at the Fermi level are averaged over about 0.1 eV, so beside a steep edge they take in its tail.", "The rest of the states lies in shells that aren't named, such as most elements' outer s, or in no orbital, as between the atoms. Most metals' empty p shells aren't projected on, so their neighbours' counts and shares take in part of that weight.", "The d shell of Y is wide enough to take in part of the neighbours' states, so its weight in the filled states and at the Fermi level can be too high.", "The remaining notes are on the crystal's structure and ground state.", "r²SCAN puts the magnetic metals Cr, Fe and Co too low in energy beside many of their compounds, so one that has been made can seem unstable, most of all where that element is among its competing phases.", "r²SCAN can give a metal moments that are too large, or that the real one lacks, and can choose the wrong order."], "caution": "The crystal's structure or ground state is in some doubt; see the notes after the results.", "values": {"filled_shells": {"Y 4d": {"electrons_per_atom": 2.5, "centre_eV": -3.52, "lower_mark_eV": null, "upper_mark_eV": -0.7}, "Fe 3d": {"electrons_per_atom": 6.8, "centre_eV": -2.69, "lower_mark_eV": -5.3, "upper_mark_eV": -0.7}, "P 3p": {"electrons_per_atom": 3.8, "centre_eV": -5.3, "lower_mark_eV": -7.2, "upper_mark_eV": -2.3}}, "states_at_the_fermi_level_per_eV_per_atom": 0.43, "mean_states_per_eV_per_atom_in_ranges_from_the_fermi_level": {"−1.5 to 0 eV": 0.75, "−0.3 to 0 eV": 0.51, "0 to 0.3 eV": 0.56, "0 to 1.5 eV": 0.79}, "shares_at_the_fermi_level_percent": {"Fe 3d": 82, "P 3p": 7, "Y 4d": 5, "the rest": 6}, "states_at_the_fermi_level_per_eV_per_atom_of_its_element": {"Y 4d": 0.25, "Fe 3d": 0.61, "P 3p": 0.088}}, "structure": {"cell": {"a": 9.298, "c": 3.539}, "sites": [["Y", "1a", 0, 0, 0], ["Y", "1d", "1/3", "2/3", 0.5], ["Fe", "3j", 0.0963, 0.3822, 0], ["Fe", "3j", 0.397, 0.2251, 0], ["Fe", "3k", 0.0597, 0.7696, 0.5], ["Fe", "3k", 0.5415, 0.1157, 0.5], ["P", "1e", "2/3", "1/3", 0], ["P", "3j", 0.0743, 0.6188, 0], ["P", "3k", 0.2661, 0.0573, 0.5]], "relaxed_in": "r²SCAN", "starting_structure": "a calculated one from the Alexandria database"}, "ground_state": {"method": "r²SCAN", "program": "our DFT code", "energy_above_hull_meV_per_atom": 39, "magnetic_order": "antiferromagnetic"}, "notes_on_the_results": {"notes": ["Part of Y 4d lies far down, among the s bands, which pull its lower mark down to −9.9 eV, so that isn't given as a value.", "Within 1.5 eV of the Fermi level the density of states, per eV and atom and averaged over about 0.1 eV, is highest (1.04) at the lower end of that range. Within 1.5 eV of the Fermi level it is lowest (0.43) at the Fermi level.", "The remaining notes are on the crystal's structure and ground state.", "A non-collinear magnetic order, of which none was calculated, is likely to be lower.", "In its magnetic order, a distortion strains the crystal by up to 0.5% and shifts atoms by up to 0.05 Å, which is averaged out in the structure that is given."]}, "run_times": {"this_property": ["Our DFT code, r²SCAN single point with density of states (42 atoms, 120 k-points, 532-point k-mesh for the density of states, spin-polarised): 17 min on 16 vCPUs (AMD EPYC)."]}}